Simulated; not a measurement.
{"formula": "La2Ni3Si2", "space_group": "P2_1/c", "property": "optical response and colour of a metal", "method": {"name": "r²SCAN", "program": "dft", "known_error": "In our tests on 21 metals, its reflectance near 633 nm missed the measured one by 4 percentage points in the median, but by 19 to 28 in copper, TiN and AuAl₂, and in an earlier test by 38 in VN."}, "notes": ["The spectrum is that of independent particles, without local fields or spin–orbit coupling. The free electrons' damping isn't calculated, but taken as 0.1 eV. The transitions between bands are smeared by 0.1 eV, and their lifetimes, which would smooth peaks and dips, are left out.", "A reflectance is a flat surface's at normal incidence, and the colour is that of its mirror reflection in daylight. They and ε are means over polarisations. The film is free-standing and has that mean ε, and the sunlight is AM1.5G. The sphere is far smaller than the wavelength, and a value for a range is a mean over photon energy.", "r²SCAN misplaces the f levels of La, so the transitions from or to them are unreliable.", "The lowest plasmon is taken as the first energy at which ε₁ rises through zero with an ε₂ under 2, or under 5 if that zero is sharp. The strongest peak of energy loss can lie far higher. Over 8 eV ε₁ often grazes zero, so the plasmon can be many eV wide, and another zero could have counted. Its energy hasn't been tested against measurement."], "structure": {"cell": {"a": 6.828, "b": 6.246, "c": 12.18, "beta": 91.49}, "sites": [["La", "4e", 0.0026, 0.1636, 0.3596], ["La", "4e", 0.331, 0.1371, 0.0875], ["Ni", "4e", 0.342, 0.0489, 0.8008], ["Ni", "4e", 0.3424, 0.6562, 0.7782], ["Ni", "4e", 0.3461, 0.5967, 0.98], ["Si", "4e", 0.1319, 0.6705, 0.3941], ["Si", "4e", 0.4974, 0.6366, 0.1491]], "relaxed_in": "r²SCAN", "starting_structure": "a measured one from the Crystallography Open Database"}, "values": {"unscreened_plasma_energy_of_free_electrons_eV": 1.77, "least_unscreened_plasma_energy_over_polarisations_eV": 1.55, "polarisation_of_plasmon_and_onset": "in the direction in which the crystal conducts best", "lowest_plasmon_eV": 13.77, "interband_onset_eV": null, "reflectance_percent": {"450 nm": 48, "550 nm": 52, "633 nm": 53, "650 nm": 53}, "permittivity_at_633_nm": {"ε1": 0.22, "ε2": 19}, "interband_ε2": {"0.5 eV": 64, "0.75 eV": 51, "1 eV": 42, "1.25 eV": 30, "1.5 eV": 22, "2 eV": 19, "3 eV": 12, "5 eV": 7.4}, "colour_CIELAB": {"L*": 77, "a*": -1, "b*": 4, "C*": 4}, "sunlight_absorbed_by_an_opaque_piece_percent": 44, "daylight_through_a_10_nm_film_percent": 26, "width_of_hyperbolic_range_eV": 0.0, "absorption_of_a_small_sphere_in_water_um2_per_um3": {"400 to 700 nm": 18, "700 to 1350 nm": 5.5}, "mean_interband_ε2_from_800_to_2500_nm": 40}, "ground_state": {"method": "r²SCAN", "program": "dft", "energy_above_hull_meV_per_atom": 0, "magnetic_order": "none"}, "notes_on_the_results": {"notes": ["The free electrons' plasma energy is 1.77 eV (2.0 along b, 1.7 nearly perpendicular to the ab plane and 1.6 at 4° from a). The plasmon is given for light polarised in the direction in which the crystal conducts best. That polarisation's ε₁ first rises through zero at 0.52 eV, but with an ε₂ of 66 that is too damped to count as a plasmon. The lowest zero that is sharp, or has little loss, is the plasmon at 13.77 eV.", "For light polarised in the direction in which the crystal conducts best, the ε₂ of the transitions between bands is already over 1 at 0.3 eV, the lowest energy that is looked at, so no onset is given. A clear window, in which it stays under 1 just above the plasmon, is looked for only where the plasmon lies under 5 eV.", "At 633 nm, by axis, ε is −0.57 + 16i along b, −0.57 + 19i along c and 1.8 + 22i along a. Depending on the polarisation, the reflectance runs from 51 to 54%, a contrast of 3 points.", "The absorption of a small sphere of it in water has no strong, clear peak between 0.5 and 5 eV, but rises to 66 μm² per μm³ by 5 eV. The sphere's plasmon needs ε₁ near −3.5 and a small ε₂.", "From 0.78 eV to 2.24 eV, ε₁ is negative for one polarisation and positive for another, and that is the widest of several such stretches. But to count as hyperbolic it has to be larger in size than ε₂ in both, and no such range is 0.05 eV wide. Within that stretch it comes nearest at 1.03 eV, where ε is −9.4 + 42i at 4° from c and 7.7 + 36i nearly perpendicular to the bc plane."]}, "run_times": {"this_property": ["r²SCAN single point with independent-particle optics (28 atoms, 120 k-points, 307 empty bands): 3.0 h on 16 vCPUs (AMD EPYC)."]}}